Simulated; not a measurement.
{"title": "Cl₂ breaking the Si–Ge dimer bond of (*GeH)(*Si)₂SiH, on Si₀.₅Ge₀.₅(100)-(2×1), with one H on each dimer atom, at site 6", "sort": "cleavage of a dimer bond", "process": "chemical etching, by neutral molecules or atoms in a vacuum, with no ions, light or solvent", "equation": "(*GeH)(*Si)₂SiH + Cl₂(g) → (*Si)₂SiHCl + *GeHCl", "notation": "A star marks an atom that is bound to the rest of the solid, a dot a dangling bond, and (g) one molecule or atom in the gas.", "surface": "Si₀.₅Ge₀.₅(100)-(2×1), with one H on each dimer atom.", "molecules": ["Cl₂, chlorine"], "series": [{"series": "A molecule breaks one of a surface atom's bonds (the proton's relay: none; the surface: Si₀.₅Ge₀.₅(100)-(2×1), with one H on each dimer atom; the site: 6; the bond: to *GeH (a dimer bond); the atom's end groups: H; the atom's bonds to the solid: 3)", "what_changes": "the etchant", "here": "Cl₂"}, {"series": "A molecule breaks one of a surface atom's bonds (the etchant: Cl₂; the proton's relay: none; the surface: Si₀.₅Ge₀.₅(100)-(2×1), with one H on each dimer atom; the site: 6; the atom's end groups: H; the atom's bonds to the solid: 3; the kind of bond: one to the solid)", "what_changes": "the bond", "here": "to *GeH (a dimer bond)"}, {"series": "A molecule breaks one of a surface atom's bonds (the etchant: Cl₂; the proton's relay: none; the atom's end groups: H; the atom's bonds to the solid: 3; the kind of bond: one to the solid)", "what_changes": "the surface and its site, and where an atom has unlike bonds the one that breaks", "here": "Si₀.₅Ge₀.₅(100)-(2×1), with one H on each dimer atom; site 6; (*GeH)(*Si)₂SiH; bond to *GeH (a dimer bond)"}], "method": {"slab": "The slab was cut from the bulk crystal, with 7 atomic layers and an H-capped back. The lowest 2 layers and their H are held. For this record DFT relaxed all but the 32 held atoms of the slab's 80 (Ge₂₈Si₂₈H₂₄), in a periodic cell of 11.07 by 11.07 Å at 90° (1.22 nm²) that is 27.5 Å high. The cell's sides and the held atoms' places were set beforehand, with our DFT code, another plane-wave PAW code.", "dft": "Plane-wave PAW DFT in VASP 6.6.1, with a cutoff of 500 eV, a 2×2 mesh of k-points shifted from Γ by 0.5 and 0.5 of a step, Gaussian smearing of 0.01 eV and a dipole correction. Each gas is one molecule in a box, at the same cutoff. The PAW datasets are VASP's Cl_h, Ge_GW, Ge_d, H_GW and Si, whose projectors are applied in real space on slabs. Of an element's two, the one with the d shell as valence is for its atoms in the bonds that the search named, those that leave, those bound to N, O or F before the step, and a gas's. Structures were converged on r²SCAN+rVV10's own forces, to 0.03 eV/Å unless a doubt says otherwise, by our optimiser, in which a learned potential only chooses the next point. Each energy is then a single point from a fresh start, with its total moment held at a whole number. Where a closed shell on a slab had orbitals that polarise easily, or a narrow gap, a start with opposed moments was tried too, and a triplet if that won, if the gap was narrow or, in r²SCAN+rVV10, if one atom had filled and empty levels close together. A molecule with a small gap was tried at other total moments. Other methods began from r²SCAN+rVV10's moments, and on a slab kept an open shell's total. The lowest state is given, and that search can miss a lower one. The values in HSE06-D3(BJ), rev-vdW-DF2 and RPBE are such single points on r²SCAN+rVV10's structures, and not those methods' own minima or saddles. RPBE has no dispersion term, so can put a state that dispersion binds, as it does a large adsorbed molecule, far too high. Short launches in RPBE start each run, seed its spins, and print the charges of r²SCAN+rVV10's orbitals, which they then hold still. Their energies and forces, of which VASP can warn, aren't used. HSE06's exact exchange is on VASP's coarser grid (PRECFOCK = Fast), which by an estimate puts about 1% of such cases off by 0.02 to 0.05 eV, or over 10% of a small value.", "search": "Paths were searched with the potential PET-MAD (PET-MAD-S 1.6, learned from r²SCAN without spin), with D3(BJ) added. From 1 choice of reacting atoms it relaxed 104 poses with the bonds half made, tried to climb from 10 of them to saddles, and drove the bonds from 10 other starts, and found 16 paths, repeats included. The lowest paths, if any, were then tried in DFT. Each saddle has a negative curvature in DFT, and was followed down on both sides. A lower path, or another reaction altogether, may exist. Any barrier between the gas and the path's start wasn't searched for in DFT. Beside those counts, a second search from 27 new starts, with another learned potential, offered DFT no further path. Paths that begin after some other reaction were refused. That was so for 1 of the first search's tries, so another reaction may come first. The lowest product was also sought by a second search, from new starts. Products with no other broken bond were also sought from every side of the bond. DFT also relaxed an adsorbed form that an earlier search had met on this surface, for this step or another. That gave the adsorbed complex. The searches for paths gave DFT none of this step. In a further try DFT led the etchant to the bond along 2 open lines, which PET-MAD had helped to choose. It also started again from 1 saddle of earlier searches, with the product at any like bond now counting. On a line, one of the etchant's atoms was held near points 0.2 Å apart while the rest relaxed roughly, and was then let go. Saddles were sought freely from the humps of any line that ended as asked. Of 3 starts, 1 gave the step's new bonds with no other change, and 1 took the etchant to another atom or bond. The path that is given came from that try.", "clusters": "A value “on a cluster” is the slab's in HSE06-D3(BJ), plus the named method's less HSE06-D3(BJ)'s on H14Cl2Ge3Si6, which is cut from each structure around the reacting atoms, with H on its 12 cut bonds. A gas is its own cluster. Those runs are PySCF's, all-electron and scalar-relativistic (X2C), with density fitting and no counterpoise correction. The functionals are in x2c-TZVPPall with added diffuse functions, and the VV10 and rVV10 terms are evaluated on densities that were converged without them. Whatever the cluster leaves out, such as most of a molecule's binding by dispersion, stays the hybrid's. As a test of the cut, the change from r²SCAN+rVV10 to HSE06-D3(BJ) in the reaction energy differs by 0.05 eV between cluster and slab, or 2% of that value. In six steps of deposition, ωB97M-V's values on a cluster lay a mean 0.07 eV (6%) from its values on the whole slab in our DFT code, mostly binding more, and 0.19 eV (25%) for one adsorption.", "zero_point_terms": "They are harmonic, from the vibrations of 10 atoms at and around the reacting bonds, with all the others held. DFT's are from central differences of 0.03 Å, which soften the turning of an X–H, so that a free H₂'s or HF's reads up to about 200i cm⁻¹. "}, "known_errors": ["Where 17 saddles from the same search were set against experiments, mostly for small molecules on silicon and metals, r²SCAN+rVV10's energy from the gas was off by 0.38 eV on average (70% of their mean size), and too low in 16. Against seven measured activation energies of eliminations from silanes, halodisilanes and germanes in the gas, r²SCAN+rVV10 with zero-point terms was off by 0.18 eV on average (8%), and missed our mark on the changes between like reactions (0.28 eV off, or about 100% of their mean size). On those molecules ωB97M-V (7%) and CCSD(T) (5%) met our marks. The highest step of one atom's removal didn't predict the measured activation energies of eight whole etches of Si and SiO₂, and missed our mark. Three of those, all by halogens or their atoms, had a stage for which no path to a stable product was found, and the other five were off by 0.8 eV on average (about 80%). These checks, and any counts of repeated searches, are from calculations in our DFT code, another code. The quickest 26 of 28 steps that were searched afresh in both codes had the same sort of outcome, though in one a search found only a part of the path. Their r²SCAN+rVV10 barriers and other energies differed by a mean 0.018 eV (under 2%), and by at most 0.05 eV but for two reaction energies (0.13 and 0.28 eV), whose searches probably found different products. The other 2 weren't compared.", "In a random 44 steps with a whole barrier, a harder search from another seed moved that by a mean 0.04 eV (3%), and lowered no highest saddle by over 0.05 eV, but in two it found only a barrier 0.3 or 0.5 eV (5 or 48%) higher. Of eight with a partial or stray path, it lowered one by 1.05 eV (75% of those barriers' mean). Of 11 with no barrier, it gave a saddle in one. ", "Energies are electronic ones, extrapolated to no smearing, with no zero-point, thermal or entropy terms and no spin–orbit coupling. They hold for this slab and coverage, and the slab's size wasn't varied for this case."], "doubts": ["In this step both of the molecule's halves form new bonds. A step in which one atom is taken and the rest escapes as a radical wasn't searched, and may be easier.", "The alloy is one random arrangement, with each layer half Ge and every dimer Si–Ge, whereas Ge gathers at a real face."], "reacting_bonds": {"mechanism_searched": "The reacting Si atom gains Cl, and the Ge atom from which it parts gains Cl.", "site_and_mechanism": "directly", "bonds_to_form": ["Si55–Cl81", "Ge54–Cl82"], "bonds_to_break": ["Cl81–Cl82", "Si55–Ge54"]}, "outcome": "One saddle was found on the path. A free etchant may well be drawn to another atom first. At the saddle the atoms of one new bond are still 4.6 Å apart. The molecule's second half reaches its atom only as the structure relaxes, on a stretch where no other spin state was tried. It may well land elsewhere, or escape.", "values": [{"quantity": "barrier", "definition": "The energy of the saddle less that of the adsorbed complex. The path itself starts 0.04 eV above the latter, and no barrier between those two was calculated.", "eV": {"r²SCAN+rVV10": 0.38, "HSE06-D3(BJ)": 0.58, "rev-vdW-DF2": 0.29, "RPBE": 0.41, "ωB97M-V on a cluster": null}, "agreement": "The slab's 3 methods with dispersion span 0.29 eV, or 76% of r²SCAN+rVV10's value.", "zero_point_term_to_add_eV": {"r²SCAN+rVV10": -0.02}}, {"quantity": "saddle's energy from the gas", "definition": "The energy of the saddle less that of the reactants apart. It's negative where the saddle lies below the gas's level.", "eV": {"r²SCAN+rVV10": 0.07, "HSE06-D3(BJ)": 0.28, "rev-vdW-DF2": -0.07, "RPBE": 0.48, "ωB97M-V on a cluster": 0.69}, "agreement": "The slab's 3 methods with dispersion disagree on the sign, and span 0.35 eV. RPBE, without dispersion, has the same sign as r²SCAN+rVV10.", "zero_point_term_to_add_eV": {"r²SCAN+rVV10": 0.0}}, {"quantity": "reverse barrier", "definition": "The energy of the saddle less that of the path's end.", "eV": {"r²SCAN+rVV10": 3.32, "HSE06-D3(BJ)": 3.51, "rev-vdW-DF2": 2.96, "RPBE": 2.84, "ωB97M-V on a cluster": 4.0}, "agreement": "The slab's 3 methods with dispersion span 0.55 eV, or 17% of r²SCAN+rVV10's value.", "zero_point_term_to_add_eV": {"r²SCAN+rVV10": -0.05}}, {"quantity": "largest rise", "definition": "Each method's own largest rise from one state to a later one, between the reactants and the products, among the states that it calculated. In r²SCAN+rVV10 it's from the adsorbed complex to the saddle.", "eV": {"r²SCAN+rVV10": 0.38, "HSE06-D3(BJ)": 0.58, "rev-vdW-DF2": 0.29, "RPBE": 0.48, "ωB97M-V on a cluster": null}, "agreement": "The slab's 3 methods with dispersion span 0.29 eV, or 76% of r²SCAN+rVV10's value.", "zero_point_term_to_add_eV": {"r²SCAN+rVV10": -0.02}}, {"quantity": "adsorption energy", "definition": "The energy of the adsorbed complex less that of the reactants apart. It's negative where the gas binds, before it reacts. Only places near the reacting sites were searched.", "eV": {"r²SCAN+rVV10": -0.3, "HSE06-D3(BJ)": -0.3, "rev-vdW-DF2": -0.36, "RPBE": 0.07, "ωB97M-V on a cluster": null}, "agreement": "The slab's 3 methods with dispersion agree on the sign, and span 0.06 eV, or 20% of r²SCAN+rVV10's value. RPBE, without dispersion, has the opposite sign to r²SCAN+rVV10.", "zero_point_term_to_add_eV": {"r²SCAN+rVV10": 0.01}}, {"quantity": "reaction energy", "definition": "The energy of the path's end less that of the reactants apart. It's negative where the step releases energy. The product is the minimum in which this path ends, and may not be the lowest.", "eV": {"r²SCAN+rVV10": -3.25, "HSE06-D3(BJ)": -3.23, "rev-vdW-DF2": -3.03, "RPBE": -2.37, "ωB97M-V on a cluster": -3.31}, "agreement": "The slab's 3 methods with dispersion agree on the sign, and span 0.22 eV, or 7% of r²SCAN+rVV10's value. RPBE, without dispersion, has the same sign as r²SCAN+rVV10.", "zero_point_term_to_add_eV": {"r²SCAN+rVV10": 0.05}}, {"quantity": "reaction energy to the lowest product found", "definition": "The same equation's energy, to the lowest product of a separate search over sites and conformers, which a learned potential proposed and DFT relaxed. No path to that product was calculated. This case's series take this value. Its route or site: directly. In it Ge54 is bonded to H78, Cl82, Si43 and Ge46; Si55 is bonded to H79, Cl81, Si47 and Si48; Cl81 is bonded to Si55; Cl82 is bonded to Ge54.", "eV": {"r²SCAN+rVV10": -3.44, "HSE06-D3(BJ)": -3.43, "rev-vdW-DF2": -3.2, "RPBE": -2.57}, "agreement": "The slab's 3 methods with dispersion agree on the sign, and span 0.24 eV, or 7% of r²SCAN+rVV10's value. RPBE, without dispersion, has the same sign as r²SCAN+rVV10."}], "rate_constants": {"about": "log₁₀ of rates in s⁻¹ over one saddle at one site, by harmonic transition-state theory. Each takes its method's energies, and r²SCAN+rVV10's quantum vibrations of the atoms that the zero-point terms cover, with those under 50 cm⁻¹ raised to that. The spread is that of the methods with dispersion. It isn't the whole error, since tunnelling, other paths, anharmonic motion and the other atoms' entropy are left out. None is given where a barrier is too low for the theory, or from a molecule that the method binds by under 3kT. They haven't been checked against measurements, and aren't rates of growth or etching.", "tables": [{"of": "From the gas over the saddle. It's for a free site and an ideal gas at 1 Torr, and holds while adsorbed molecules mostly desorb again. None is given where they would mostly fill the site.", "rates": [{"celsius": 25, "log10_per_second": {"r²SCAN+rVV10": 1.1, "HSE06-D3(BJ)": -2.5, "rev-vdW-DF2": 3.5, "RPBE": -5.8, "ωB97M-V on a cluster": -9.3}, "spread_in_decades": 12.8}, {"celsius": 250, "log10_per_second": {"r²SCAN+rVV10": 1.9, "HSE06-D3(BJ)": -0.1, "rev-vdW-DF2": 3.3, "RPBE": -2.0, "ωB97M-V on a cluster": -4.0}, "spread_in_decades": 7.3}, {"celsius": 600, "log10_per_second": {"r²SCAN+rVV10": 2.5, "HSE06-D3(BJ)": 1.3, "rev-vdW-DF2": 3.4, "RPBE": 0.2, "ωB97M-V on a cluster": -1.0}, "spread_in_decades": 4.4}]}, {"of": "From the adsorbed complex over the saddle. The molecule can desorb instead, so this doesn't rank gases by how readily they react.", "rates": [{"celsius": 25, "log10_per_second": {"r²SCAN+rVV10": 6.3, "HSE06-D3(BJ)": 2.9, "rev-vdW-DF2": 7.8, "RPBE": null}, "spread_in_decades": 4.9}, {"celsius": 250, "log10_per_second": {"r²SCAN+rVV10": 9.0, "HSE06-D3(BJ)": 7.1, "rev-vdW-DF2": 9.9, "RPBE": null}, "spread_in_decades": 2.8}, {"celsius": 600, "log10_per_second": {"r²SCAN+rVV10": 10.5, "HSE06-D3(BJ)": 9.3, "rev-vdW-DF2": 11.0, "RPBE": null}, "spread_in_decades": 1.7}]}, {"of": "Backwards from the path's end over the saddle.", "rates": [{"celsius": 25, "log10_per_second": {"r²SCAN+rVV10": -42.6, "HSE06-D3(BJ)": -45.8, "rev-vdW-DF2": -36.5, "RPBE": -34.5, "ωB97M-V on a cluster": -54.0}, "spread_in_decades": 17.5}, {"celsius": 250, "log10_per_second": {"r²SCAN+rVV10": -18.6, "HSE06-D3(BJ)": -20.5, "rev-vdW-DF2": -15.1, "RPBE": -14.0, "ωB97M-V on a cluster": -25.1}, "spread_in_decades": 10.0}, {"celsius": 600, "log10_per_second": {"r²SCAN+rVV10": -5.8, "HSE06-D3(BJ)": -6.9, "rev-vdW-DF2": -3.7, "RPBE": -3.1, "ωB97M-V on a cluster": -9.7}, "spread_in_decades": 6.0}]}]}, "notes": ["ωB97M-V on a cluster gave no energy for the adsorbed complex. That calculation wasn't run."], "states": {"about": "All of these are r²SCAN+rVV10's, unless a key names another method. An atom's number is its place in the cell, and a bonded neighbour is any atom within about 1.3 times the sum of the covalent radii, which at a saddle can be a mere contact. Energies count from the surface before the step, with any arriving gas far away. An imaginary wavenumber is from DFT's curvature along a direction that the optimiser's model gave, so its size is roughly a lower limit. Stiff vibrations are the harmonic ones above 1300 cm⁻¹, of the atoms around the reacting bonds alone. A slab's gap and edges are those of the whole thin slab at its k-points, surface states and underside included, so they aren't the material's own. Those points omit Γ, so they can overstate even the slab's gap, and serve only to compare states. Where a molecule has no bound empty level, its LUMO is a state of its box. The dipole is the whole cell's, and is positive where its positive end is on top. Bader's charges are left out where their basins were doubtful, and on a slab with covalent bonds between like atoms, where their signs can mislead. Hirshfeld's are on another scale, and are usually several times smaller. ", "in_order": [{"state": "the surface before the step", "is": "a minimum", "lengths_Å": {"Si55–Ge54": 2.46}, "stiff_vibrations_per_cm": [2058, 2155], "bonded_neighbours_Å": {"Ge54": "H78 1.54, Si43 2.40, Si55 2.46, Ge46 2.44", "Si55": "H79 1.49, Si47 2.35, Si48 2.36, Ge54 2.46"}, "hirshfeld_charges_e": {"Ge54": 0.06, "Si55": 0.07}, "gap_eV": {"r²SCAN+rVV10": 1.68, "HSE06-D3(BJ)": 2.07}, "band_edges_from_the_vacuum_eV": {"r²SCAN+rVV10": {"highest_filled": -5.06, "lowest_empty": -3.38}, "HSE06-D3(BJ)": {"highest_filled": -5.24, "lowest_empty": -3.17}}, "dipole_e_Å": 0.01}, {"state": "the arriving gas", "is": "a molecule of Cl₂", "lengths_Å": {"Cl81–Cl82": 1.99}, "bonded_neighbours_Å": {"Cl81": "Cl82 1.99", "Cl82": "Cl81 1.99"}, "hirshfeld_charges_e": {"Cl81": 0.0, "Cl82": 0.0}, "homo_lumo_gap_eV": {"r²SCAN+rVV10": 3.5, "HSE06-D3(BJ)": 4.8}}, {"state": "the adsorbed complex", "is": "a minimum off the path, the lowest that was found with the gas whole, which may lie at another site", "energy_eV": -0.3, "lengths_Å": {"Cl81–Cl82": 2.06, "Cl82–H76": 2.05, "Cl82–Ge52": 3.26}, "stiff_vibrations_per_cm": [2062, 2186], "bonded_neighbours_Å": {"Ge52": "H76 1.58, Ge44 2.44, Ge45 2.45, Si49 2.46", "H76": "Ge52 1.58", "Cl81": "Cl82 2.06", "Cl82": "Cl81 2.06"}, "hirshfeld_charges_e": {"Ge52": 0.06, "H76": -0.06, "Cl81": -0.04, "Cl82": 0.02}, "gap_eV": {"r²SCAN+rVV10": 1.15, "HSE06-D3(BJ)": 1.74}, "dipole_e_Å": -0.18}, {"state": "the path's start", "is": "a minimum", "energy_eV": -0.26, "lengths_Å": {"Si55–Cl81": 5.17, "Ge54–Cl82": 3.27, "Cl81–Cl82": 2.02, "Si55–Ge54": 2.45}}, {"state": "the saddle", "is": "a saddle", "energy_eV": 0.07, "lengths_Å": {"Si55–Cl81": 4.62, "Ge54–Cl82": 2.7, "Cl81–Cl82": 2.27, "Si55–Ge54": 2.79}, "angles_deg": {"Cl82–Cl81–Si55": 18, "Ge54–Si55–Cl81": 76, "Cl81–Cl82–Ge54": 149, "Si55–Ge54–Cl82": 55}, "stiff_vibrations_per_cm": [2064, 2162], "bonded_neighbours_Å": {"Ge54": "H78 1.54, Si43 2.43, Ge46 2.44, Cl82 2.70", "Si55": "H79 1.49, Si47 2.35, Si48 2.39, Cl82 2.55", "Cl81": "Cl82 2.27", "Cl82": "Cl81 2.27, Si55 2.55, Ge54 2.70"}, "hirshfeld_charges_e": {"Ge54": 0.1, "Si55": 0.1, "Cl81": -0.18, "Cl82": 0.03}, "gap_eV": {"r²SCAN+rVV10": 0.9, "HSE06-D3(BJ)": 1.33}, "dipole_e_Å": -0.56}, {"state": "the path's end", "is": "a minimum", "energy_eV": -3.25, "lengths_Å": {"Si55–Cl81": 2.06, "Ge54–Cl82": 2.18, "Cl81–Cl82": 3.25, "Si55–Ge54": 4.68}, "stiff_vibrations_per_cm": [2045, 2148], "bonded_neighbours_Å": {"Ge54": "H78 1.54, Cl82 2.18, Si43 2.38, Ge46 2.42", "Si55": "H79 1.49, Cl81 2.06, Si47 2.36, Si48 2.36", "Cl81": "Si55 2.06", "Cl82": "Ge54 2.18"}, "hirshfeld_charges_e": {"Ge54": 0.15, "Si55": 0.14, "Cl81": -0.1, "Cl82": -0.14}, "gap_eV": {"r²SCAN+rVV10": 1.72, "HSE06-D3(BJ)": 2.12}, "dipole_e_Å": -0.26}]}, "structures": {"about": "Positions in Å of the reacting groups and the atoms that hold them, with the vacuum along +z. The minima and saddles are r²SCAN+rVV10's. The slab is periodic in its plane, so two bonded atoms may be printed a cell apart.", "the path's start": "Si43 4.09 9.78 13.84; Ge46 1.28 6.98 13.95; Si47 -1.28 9.61 13.94; Si48 1.46 12.36 13.82; Ge54 2.26 8.89 15.11; Si55 0.51 10.61 15.07; H78 2.68 8.57 16.57; H79 0.19 11.03 16.47; Cl81 -0.71 7.76 19.21; Cl82 0.81 8.18 17.95", "the saddle": "Si43 4.09 9.83 13.81; Ge46 1.28 6.97 13.96; Si47 -1.31 9.61 13.95; Si48 1.48 12.31 13.82; Ge54 2.39 8.77 15.18; Si55 0.38 10.69 15.18; H78 3.14 8.31 16.45; H79 -0.11 11.54 16.30; Cl81 -0.68 8.01 18.79; Cl82 0.44 8.93 17.04", "the path's end": "Si43 4.16 9.75 13.83; Ge46 1.30 6.91 13.92; Si47 -1.34 9.63 13.97; Si48 1.44 12.41 13.86; Ge54 2.97 8.16 15.14; Si55 -0.35 11.45 15.08; H78 3.97 7.20 15.82; H79 -1.40 12.49 14.83; Cl81 -0.25 11.50 17.14; Cl82 2.01 9.19 16.81"}, "run_times": ["search for the step's paths with the learned potential PET-MAD and D3(BJ), 2 runs (82 atoms): 910 to 1,742 s each on 16 vCPUs (AMD EPYC, Intel Xeon).", "starts for a second search with the learned potential PET-MAD and D3(BJ), 2 runs (82 atoms): 171 to 242 s each on 8 vCPUs (AMD EPYC, Intel Xeon).", "searches for saddles and their ends with a learned potential, and not DFT, 2 runs (82 atoms): 32 to 109 s each on one shared H100.", "search for the lowest product with the learned potential PET-MAD and D3(BJ) (82 atoms): 152 s on 16 vCPUs (AMD EPYC).", "search for open lines to the bond with the learned potential PET-MAD and D3(BJ) (82 atoms): 347 s on 16 vCPUs (Intel Xeon).", "first guesses at the step's saddles with the learned potential PET-MAD and D3(BJ) (82 atoms): 279 s on 16 vCPUs (AMD EPYC).", "relaxations with a learned potential, and not DFT (82 atoms): 16 s on one shared H100.", "checks of the proposed structures with the learned potential PET-MAD and D3(BJ) (82 atoms): 16 s on 8 vCPUs (Intel Xeon).", "search for an intact product with the learned potential PET-MAD and D3(BJ) (82 atoms): 315 s on 16 vCPUs (AMD EPYC).", "single points of a molecule or a capped cluster in HSE06-D3(BJ), ωB97M-V, r²SCAN+rVV10, in a triple-zeta basis, in PySCF, 3 runs (23 to 25 atoms): 233 to 372 s each on 16 vCPUs (Intel Xeon).", "single points of a molecule or a capped cluster in HSE06-D3(BJ), ωB97M-V, r²SCAN+rVV10, in a triple-zeta basis, in PySCF (2 atoms): 11 s on 8 vCPUs (Intel Xeon)."]}